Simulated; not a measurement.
{"formula": "SrAu8Al4", "space_group": "I4/mmm", "property": "Bader charges", "method": {"name": "r²SCAN, with Bader's analysis of the density", "program": "our DFT code", "known_error": "In our tests on over 100 crystals, our DFT code's and VASP's mean charges of an element differed by 0.01 e in the median, and by about 0.3 e at most, in perchlorates, where our DFT code's match a calculation with all the electrons."}, "notes": ["Sites are numbered by element in the order of the structure's list, and are given only where an element's atoms differ by 0.05 e or more.", "A Bader charge is not an oxidation state: in a salt it's usually smaller, and in an alloy it also counts how the atoms share the space.", "Our own script averages the atoms' charges, and gives any maximum of the density on a bond between two like atoms of a non-metal or metalloid to those atoms.", "Electrons between the atoms, as in an electride, count as an atom's unless the density has a maximum there.", "The values leave out spin–orbit coupling."], "structure": {"cell": {"a": 9.179, "c": 5.556}, "sites": [["Sr", "2a", 0, 0, 0], ["Au", "8i", 0.3305, 0, 0], ["Au", "8j", 0.2775, 0.5, 0], ["Al", "8f", 0.25, 0.25, 0.25]], "relaxed_in": "r²SCAN", "starting_structure": "a calculated one from the Alexandria database"}, "values": {"mean_charges_e": {"Sr": 1.43, "Au": -1.06, "Al": 1.75}, "charges_of_unlike_sites_e": {"Au1": -0.98, "Au2": -1.13}, "mean_basin_volumes_Å3": {"Sr": 16.4, "Au": 23.5, "Al": 7.4}}, "ground_state": {"method": "r²SCAN", "program": "our DFT code", "energy_above_hull_meV_per_atom": 26, "magnetic_order": "none"}, "run_times": {"this_property": ["Our DFT code, r²SCAN single point with Bader charges (13 atoms, 384 k-points): 39 s on 4 vCPUs (AMD EPYC)."]}}